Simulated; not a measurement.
{"formula": "Mg16CrAl12", "space_group": "R3m", "property": "Bader charges", "method": {"name": "r²SCAN, with Bader's analysis of the density", "program": "our DFT code", "known_error": "In our tests on over 100 crystals, our DFT code's and VASP's mean charges of an element differed by 0.01 e in the median, and by about 0.3 e at most, in perchlorates, where our DFT code's match a calculation with all the electrons."}, "notes": ["Sites are numbered by element in the order of the structure's list, and are given only where an element's atoms differ by 0.05 e or more.", "A Bader charge is not an oxidation state: in a salt it's usually smaller, and in an alloy it also counts how the atoms share the space.", "Our own script averages the atoms' charges, and gives any maximum of the density on a bond between two like atoms of a non-metal or metalloid to those atoms.", "Electrons between the atoms, as in an electride, count as an atom's unless the density has a maximum there.", "The remaining notes are on the crystal's structure and ground state.", "r²SCAN puts the magnetic metals Cr, Fe and Co too low in energy beside many of their compounds, so one that has been made can seem unstable, most of all where that element is among its competing phases.", "r²SCAN can give a metal moments that are too large, or that the real one lacks, and can choose the wrong order."], "caution": "The crystal's structure or ground state is in some doubt; see the notes after the results.", "values": {"mean_charges_e": {"Mg": 1.39, "Cr": -0.21, "Al": -1.83}, "charges_of_unlike_sites_e": {"Mg1": 1.52, "Mg2": 1.4, "Mg3": 1.4, "Mg4": 1.35, "Mg5": 1.37, "Al1": -1.88, "Al2": -1.94, "Al3": -1.76}, "mean_basin_volumes_Å3": {"Mg": 8.0, "Cr": 21.8, "Al": 34.5}}, "structure": {"cell": {"a": 14.647, "c": 9.121}, "sites": [["Mg", "3a", 0, 0, 0], ["Mg", "9b", 0.1004, 0.8996, 0.4973], ["Mg", "9b", 0.1163, 0.8837, 0.8901], ["Mg", "9b", 0.2009, 0.7991, 0.1206], ["Mg", "18c", 0.0387, 0.3603, 0.3656], ["Cr", "3a", 0, 0, 0.3133], ["Al", "9b", 0.2089, 0.7911, 0.6092], ["Al", "9b", 0.2709, 0.7291, 0.3725], ["Al", "18c", 0.001, 0.1829, 0.1888]], "relaxed_in": "r²SCAN", "starting_structure": "a calculated one from the Alexandria database"}, "ground_state": {"method": "r²SCAN", "program": "our DFT code", "energy_above_hull_meV_per_atom": 37, "magnetic_order": "antiferromagnetic"}, "notes_on_the_results": {"notes": ["The remaining notes are on the crystal's structure and ground state.", "Learned potentials relaxed some other structures of this formula and put them higher, and DFT didn't calculate them, so one may still be lower.", "A non-collinear magnetic order, of which none was calculated, is likely to be lower."]}, "run_times": {"this_property": ["Our DFT code, r²SCAN single point with Bader charges (58 atoms, 108 k-points, spin-polarised): 13 min on 16 vCPUs (Intel Xeon)."]}}